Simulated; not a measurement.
{"property": "capture of carriers at a defect's level", "host": "monoclinic HfO₂", "formula": "HfO2", "space_group": "P2_1/c", "defect": "Lu on a site of Hf next to N on a site of O", "symbol": "Lu_Hf–N_O", "level": "(+2/+1)", "lies_on": "site 2 of O's 2 kinds (3 Hf at a mean 2.08 Å in the crystal)", "series": ["Capture at the levels of Lu_Hf–N_O in monoclinic HfO₂", "Capture at the (+2/+1) level of Lu_Hf in monoclinic HfO₂, alone and with a neighbouring defect", "Capture at the (+2/+1) level of N_O in monoclinic HfO₂, alone and with a neighbouring defect"], "method": "Every value is calculated by DFT, and not measured, in our plane-wave PAW DFT code. Each is under its method's name: the screened hybrid HSE06; DD-r²SCAN, which is r²SCAN with a share of 1/ε∞ = 0.22 of unscreened exact exchange; the middle-range hybrid HISS; or plain r²SCAN, whose gap is too narrow. The cell has 144 sites, on r²SCAN's lattice, with one mean-value k-point and smooth cutoffs centred on 510 eV (HSE06 and HISS) and 540 eV (DD-r²SCAN and r²SCAN). Each charge's start came from a search of many sites, shapes and spins in r²SCAN and HSE06, on an earlier build. HSE06 relaxed those starts. To find two states that a downhill path joins, one charge's structure is then given the other charge and relaxed. Each method relaxed both states at those spins, and followed each along the line through the minima, with closed shells kept unpolarised. Lower electronic states were searched for at both minima's structures, and not at the other points. The points take a looser SCF tolerance than the default, which moved a test's energy by under 0.2 meV. Where the carrier leaves its orbital on the defect, the difference of the two curves is extended as a straight line. Levels have Kumagai and Oba's correction (Phys. Rev. B 89, 195205), and count from that method's own band edges. The ions beyond the cell are added, as a second vibration that a point charge displaces, to the relaxation energies, Huang–Rhys factors, light, barriers and cross-sections. Cross-sections follow Alkauskas, Yan and Van de Walle (Phys. Rev. B 90, 075202), on each method's anharmonic curves. All take HSE06's electron–phonon coupling with the bands within 26 meV of the edge, uncorrected for the cell's charge, and a point charge's Sommerfeld factor at HSE06's harmonic mean mass. That analysis is by our own code. There is no spin–orbit coupling, dispersion term, vibrational entropy or narrowing of the gap by vibrations.", "lab_check": {"result": "This kind missed most of the marks that were set before it was compared with measurements. Only its levels passed. The figures are HSE06's, mostly for Si, Ge and GaN, and no gate oxide or silicon nitride was checked.", "levels": "Passed in HSE06 and DD-r²SCAN, and missed in the other two. 55 of 57 were found, and missed by 0.13 eV on average (10% of the gap), and by up to 0.67. DD-r²SCAN's missed by 0.13, HISS's by 0.18 and r²SCAN's by 0.28. Differences within a host missed by 0.14 eV, which is 90% of their mean size, though those over 0.2 eV had the right sign in 93% of pairs. The only three in oxides (Ga₂O₃ and ZnO) were all about 0.4 eV too shallow (34 to 71% of their depth). HSE06's gaps of GaN and AlN are 8% too narrow, and the other hybrids' 5 to 16% too wide. Oxides' gaps may be further off.", "relaxation_energies": "Missed. 20 were too large by 0.17 eV on average (53% of the measured mean), as an offset and not a factor, and the other hybrids' were larger still. In GaN about 0.07 eV of that comes from how the measured ones are defined. Changes within a host were good to 28%, and those over 0.1 eV had the right sign in 96% of pairs. Ten phonon energies were 37% too low, largely as they leave out the ions beyond the cell.", "light": "Missed. All 16 energies were too low, by 0.45 eV on average (17%; DD-r²SCAN's missed by 12% and HISS's by 11%) and by up to 1.3 in ZnO, though changes over 0.2 eV within a host all had the right sign. Ten widths in GaN were within 11% on average, but their order was unreliable.", "cross_sections": "Missed badly. 30 of 44 got a value. The 16 that release under three times their relaxation energy were off by a median factor of 10, and by up to 10⁵. The other 14 were off by a median factor of about 6,000, and by up to 10¹⁰ or more, nearly all too low, as were all 7 at attractive centres.", "barriers": "Missed. The cross-sections' own had a value for only 11, which missed by 0.02 eV on average, or as much as their size. Of the 16 classical barriers on the curves, 8 were under 0.1 eV, and the rest were 0.12 to 2.3 eV. So a high barrier or a small cross-section here doesn't show that the real capture is slow."}, "known_error": "A random sample, of 69 levels of 25 defects, was repeated in HSE06 in a cell about twice as large, at one k-point. In gaps over 2 eV the levels moved by 0.3% of the gap on average, the relaxation energies by 1.5% of their mean and the barriers by 5% of theirs. In narrower gaps those were 1.3%, 7% and 27%, the last mostly in a few cases. Cross-sections typically moved under twofold, but at worst by over 10⁵ (in Ge). By the later, fuller set of those repeats, about one in nine distances between the minima, and one in seven Huang–Rhys factors, moved by 10% or more. Searching 26 crossings in all coordinates changed their barriers by about 20% of their mean, and lowered 5 by over 0.1 eV. In a small cell, VASP's HSE06 repeated 172 sums of the two relaxation energies to 0.3% of their mean in the wider gaps, and to 0.5% in the narrower. In one more it ended in another electronic state, and was 55% higher. A barrier that rests on an extended curve is rough. Searching 61 defects again, with three times the random moves, found a lower state at 7 of their 183 stable charges (4%).", "definitions": "Q is the mass-weighted distance along the straight line from the higher charge's minimum (x = 0) to the lower's (x = 1). A charge's relaxation energy is its energy at the other's structure above its own minimum. Its phonon energy is from the cell's curvature along Q about that minimum, and its Huang–Rhys factor counts the phonons in its relaxation. A barrier on the curves is the least classical energy at which the two states meet, with the carrier at its band's edge. Tunnelling or a crossing off the line can make a real activation energy far lower, and a repulsive centre's field adds to it. Marcus's is (released − λ)²/4λ, for the mean relaxation energy λ, where the two are within twofold. A capture is inverted if it releases more than the final charge's relaxation energy. Light's energies are vertical ones, between the level and that band's edge. They're given where they lie in the gap and both charges keep the carrier on the defect, and don't show that it glows. A width is at half height, for a Gaussian. It takes one vibration along the line for all those in the cell, and so is narrower than they would give wherever soft and stiff ones both take part. A cross-section is for direct capture by many phonons alone, into one final structure, and is the coefficient over √(3kT/m), with the density-of-states mass. It leaves out capture through excited or hydrogen-like states, other vibrations, Auger capture and light, so a real one can be far larger. The carrier is taken to be in its band, though many oxides trap holes by themselves. A host's atom between the sites, with an empty site beside it, has sometimes just swung aside by about 1 Å, with its bonds whole. A small v is a vacancy.", "notes_with_values_in_HSE06_unless_they_name_another_method": ["In this host HSE06 traps a hole with no defect, about 0.11 eV from its band's edge. So a defect binds one only by as much as its level is deeper than that.", "Some of these results are doubtful; see the notes after them."], "band_gap_eV": {"HSE06": 5.72, "DD-r²SCAN": 6.58, "HISS": 6.58, "r²SCAN": 4.59}, "level_above_valence_band_eV": {"HSE06": 1.64, "DD-r²SCAN": 1.87, "HISS": 2.08, "r²SCAN": 0.75}, "distance_between_the_minima_u½Å": {"HSE06": 5.25, "DD-r²SCAN": 5.27, "HISS": 5.39, "r²SCAN": 4.99}, "longest_move_of_an_atom_Å": {"HSE06": 0.78, "DD-r²SCAN": 0.78, "HISS": 0.81, "r²SCAN": 0.72}, "part_of_each_relaxation_energy_from_ions_beyond_the_cell_eV": 0.28, "states": [{"charge": 2, "net_spin_μB": 0, "structure_in_HSE06": "One O lies between the sites, with 1 N at 1.42 Å, 1 Hf at 2.17 Å, 1 Lu at 2.26 Å and 4 O at 2.36 to 2.80 Å. One Lu lies on a 7-fold site of Hf, with 6 O at 2.12 to 2.26 Å and 1 N at 2.70 Å. One N lies 0.95 Å from a 3-fold site of O, with 2 O at 1.42 to 1.47 Å, 2 Hf at 2.20 to 2.40 Å and 1 Lu at 2.70 Å. A 3-fold site of O is empty, 1.06 Å from the O, 2.18 Å from the Lu and 2.44 Å from the N.", "relaxation_energy_eV": {"HSE06": 1.75, "DD-r²SCAN": 1.79, "HISS": 2.06, "r²SCAN": 1.18}, "phonon_energy_meV": {"HSE06": 60, "DD-r²SCAN": 59, "HISS": 66, "r²SCAN": 49}, "Huang_Rhys_factor": {"HSE06": 28.0, "DD-r²SCAN": 29.0, "HISS": 30.0, "r²SCAN": 22.0}}, {"charge": 1, "net_spin_μB": 1, "structure_in_HSE06": "One O lies between the sites, with 1 N at 1.36 Å, 1 Hf at 2.19 Å, 1 Lu at 2.24 Å and 3 O at 2.62 to 2.78 Å. One Lu lies on a 7-fold site of Hf, with 6 O at 2.11 to 2.26 Å and 1 N at 2.41 Å. One N lies 0.69 Å from a 3-fold site of O, with 1 O at 1.36 Å, 2 Hf at 2.22 to 2.25 Å and 1 Lu at 2.41 Å. A 3-fold site of O is empty, 1.02 Å from the O, 2.23 Å from the Lu and 2.32 Å from the N.", "relaxation_energy_eV": {"HSE06": 4.0, "DD-r²SCAN": 4.31, "HISS": 4.44, "r²SCAN": 3.77}, "phonon_energy_meV": {"HSE06": 33, "DD-r²SCAN": 33, "HISS": 34, "r²SCAN": 32}, "Huang_Rhys_factor": {"HSE06": 120.0, "DD-r²SCAN": 130.0, "HISS": 130.0, "r²SCAN": 110.0}}], "electron_capture": {"reaction": "Lu_Hf–N_O(+2) + e⁻ → Lu_Hf–N_O(+1)", "centre": "attractive", "energy_released_eV": {"HSE06": 4.08, "DD-r²SCAN": 4.71, "HISS": 4.5, "r²SCAN": 3.84}, "barrier_rests_on_an_extended_curve_in": "HSE06, DD-r²SCAN, HISS and r²SCAN", "barrier_on_the_curves_eV": {"HSE06": 0.01, "DD-r²SCAN": 0.0, "HISS": 0.03, "r²SCAN": 0.0}, "emitted_light_eV": {"HSE06": 0.08, "DD-r²SCAN": 0.4, "HISS": 0.06, "r²SCAN": 0.07}, "absorbed_light_that_frees_the_carrier_eV": {"DD-r²SCAN": 6.51, "HISS": 6.56}, "doubts_on_the_cross_section": "A value over 2.7e-14 cm² passes what s-wave scattering allows at 300 K, so it only shows that the capture is very fast.", "direct_multiphonon_cross_section_at_300_K_cm²": {"HSE06": 2e-13, "DD-r²SCAN": 2.4e-13, "HISS": 1.3e-13, "r²SCAN": 2.1e-13}, "its_range_among_the_hybrids_in_decades": 0.3, "in_HSE06": {"coupling_eV_per_u½Å": 0.017, "coupling_taken_at": "Lu_Hf–N_O(+1)", "Sommerfeld_factor_at_300_K": 21.0, "coefficient_at_300_K_cm³_per_s": 1.8e-06, "cross_section_cm²": {"150 K": 4.2e-13, "450 K": 1.2e-13}, "its_activation_energy_near_300_K_eV": -0.03}}, "hole_capture": {"reaction": "Lu_Hf–N_O(+1) + h⁺ → Lu_Hf–N_O(+2)", "centre": "repulsive", "energy_released_eV": {"HSE06": 1.64, "DD-r²SCAN": 1.87, "HISS": 2.08, "r²SCAN": 0.75}, "barrier_on_the_curves_eV": {"HSE06": 0.01, "DD-r²SCAN": 0.0, "HISS": 0.0}, "emitted_light_eV": {"DD-r²SCAN": 0.07}, "absorbed_light_that_frees_the_carrier_eV": {"HSE06": 5.64, "DD-r²SCAN": 6.18, "HISS": 6.52, "r²SCAN": 4.52}, "no_cross_section": "No usable electron–phonon coupling was obtained."}, "agreement_between_methods": {"the_level_lies": {"in the gap's lower half": "HSE06, DD-r²SCAN, HISS and r²SCAN"}, "the_lower_barrier_on_the_curves_is": {"neither, within 0.05 eV or both too high": "HSE06, DD-r²SCAN and HISS", "the electron's": "r²SCAN"}, "the_electron's_capture_is": {"inverted": "HSE06, DD-r²SCAN, HISS and r²SCAN"}, "the_hole's_capture_is": {"not inverted": "HSE06 and r²SCAN", "inverted": "DD-r²SCAN and HISS"}, "range_of_λ_among_the_hybrids_as_percent_of_its_mean": 12}, "atoms_in_HSE06": {"orbital_that_takes_the_carrier": "By Löwdin's projections at x = 0.43 and one k-point, which can make like atoms differ, it has 46% on N1 (mostly p), 23% on O2 (mostly p) and 10% on O1 (mostly p), and 1% on the half of the atoms that is furthest from the defect.", "bonds_and_near_distances_that_change_most_Å_from_+2_to_+1": ["O2–N1 1.472 → 2.572", "Hf6–O2 2.393 → 2.030", "Hf5–O2 2.435 → 2.129", "Lu1–N1 2.696 → 2.413", "Hf4–N1 2.398 → 2.249", "Hf6–O10 2.111 → 2.256"], "columns": "atom | place at x = 0, in Å from the defect's middle | move to x = 1, in Å | moments at x = 0 and 1, in μB | Bader charges likewise", "nearest_atoms": ["O1 | -0.31 0.57 0.00 | 0.00 -0.09 0.03 | 0.00 0.18 | -0.92 -0.88", "Lu1 | 0.95 -1.27 0.36 | 0.02 -0.05 0.02 | 0.00 0.06 | 2.23 2.21", "N1 | -0.34 0.32 -1.40 | 0.10 -0.33 0.15 | 0.00 0.58 | -0.29 -0.57", "O2 | -0.55 1.58 -2.12 | 0.18 0.59 -0.47 | 0.00 0.04 | -0.95 -1.34", "O3 | -0.94 -2.15 -0.03 | 0.00 -0.07 0.05 | 0.00 0.02 | -1.38 -1.37", "O4 | 1.60 -2.67 1.82 | 0.01 -0.04 0.01 | 0.00 0.00 | -1.40 -1.41", "Hf1 | -2.14 1.50 0.70 | 0.00 0.00 -0.01 | 0.00 0.01 | 2.77 2.76", "O5 | 2.00 -2.73 -0.89 | 0.01 -0.01 0.00 | 0.00 0.00 | -1.41 -1.41", "Hf2 | 1.54 1.05 -2.29 | -0.15 0.04 0.01 | 0.00 0.01 | 2.70 2.75", "O6 | 1.86 -0.03 1.99 | 0.01 -0.02 0.01 | 0.00 0.00 | -1.42 -1.42", "O7 | 2.45 -0.02 -0.74 | -0.01 0.02 0.01 | 0.00 0.01 | -1.41 -1.41", "Hf3 | 0.51 1.12 3.07 | 0.00 -0.01 -0.01 | 0.00 0.00 | 2.75 2.74", "O8 | -1.24 2.00 2.54 | 0.01 0.01 -0.01 | 0.00 0.00 | -1.37 -1.37", "Hf4 | -1.73 -1.58 -1.85 | 0.02 -0.03 0.04 | 0.00 0.02 | 2.73 2.73", "Hf5 | -1.18 1.35 -4.46 | 0.02 0.10 0.04 | 0.00 0.00 | 2.77 2.78", "Hf6 | -1.65 3.68 -1.76 | 0.07 -0.05 -0.08 | 0.00 0.00 | 2.77 2.77", "O9 | 0.17 4.55 -1.66 | -0.04 0.18 0.11 | 0.00 0.00 | -1.36 -1.36", "O10 | -2.68 5.16 -0.67 | -0.02 0.02 0.02 | 0.00 0.00 | -1.39 -1.41"]}, "curves_in_HSE06": {"columns": "x | Q in u½Å | the cell's energy in eV above its own minimum, of Lu_Hf–N_O(+2) | of Lu_Hf–N_O(+1). Brackets mark a point that the curve leaves out, as one charge's electrons are changing their state there or before it, and a dash one that wasn't obtained.", "points": ["-0.34 | -1.77 | 2.679 | –", "-0.27 | -1.43 | 1.455 | (5.347)", "-0.20 | -1.03 | 0.617 | (4.494)", "-0.16 | -0.84 | 0.372 | (4.235)", "0.00 | 0.00 | 0.000 | (3.713)", "0.14 | 0.75 | 0.136 | 3.025", "0.29 | 1.50 | 0.384 | 2.034", "0.43 | 2.25 | 0.629 | 1.245", "0.57 | 3.00 | 0.844 | 0.680", "0.71 | 3.75 | 1.040 | 0.296", "0.86 | 4.50 | 1.239 | 0.073", "1.00 | 5.25 | 1.467 | 0.000", "1.20 | 6.29 | 1.870 | 0.134", "1.42 | 7.45 | 2.494 | 0.591", "1.65 | 8.67 | 3.382 | 1.391", "1.90 | 9.97 | (4.618) | 2.590"]}, "host_crystal": {"primitive_cell_Å": ["5.1136 0.0000 -0.0068", "0.0000 5.1816 0.0000", "-0.8647 0.0000 5.2237"], "supercell_matrix": [[-1, 2, -1], [1, 2, 1], [2, -1, -1]], "nearest_image_Å": 12.4, "means_over_directions_in_r²SCAN": {"optical_permittivity": 4.55, "static_permittivity": 17.6, "mean_longitudinal_optical_phonon_meV": 83}, "masses_of_one_band_and_valley_in_HSE06": {"electron": {"density_of_states": 1.6, "harmonic_mean": 1.3}, "hole": {"density_of_states": 3.1, "harmonic_mean": 2.7}}}, "notes_on_the_results": {"notes_with_values_in_HSE06_unless_they_name_another_method": ["In the search for starts Lu_Hf–N_O(+2) had another spin within 0.1 eV, so its spin is undecided.", "At the other charge's structure Lu_Hf–N_O(+2) has a lower electronic state than the one whose values are given: by 0.42 eV in HSE06 (net spin 2 μB), 0.62 eV in DD-r²SCAN (net spin 2 μB), 0.64 eV in HISS (net spin 2 μB) and 0.23 eV in r²SCAN (net spin 2 μB).", "In HSE06, DD-r²SCAN, HISS and r²SCAN the carrier changes its orbital on the defect between the minima. The curves keep to one orbital, so barriers beyond that change are less sure.", "In HSE06, DD-r²SCAN, HISS and r²SCAN an atom moves by over 0.6 Å, so one straight vibration describes the change only roughly."]}, "run_times": ["HSE06 relaxation and search for lower electronic states in our DFT code, 3 runs (144 atoms): 33 to 52 s each on one H100.", "HSE06 in our DFT code: both charges' relaxations, the points of both curves, and the searches for lower electronic states (144 atoms): 359 s on one H100.", "HSE06 relaxation of the perfect supercell, and band edges in the primitive cell, in our DFT code (144 atoms): 19 s on one H200.", "HSE06 electron–phonon couplings with the band edges in our DFT code (144 atoms): 162 s on one H100.", "DD-r²SCAN in our DFT code: both charges' relaxations, the points of both curves, and the searches for lower electronic states (144 atoms): 580 s on one H100.", "DD-r²SCAN relaxation of the perfect supercell, and band edges in the primitive cell, in our DFT code (144 atoms): 17 s on one H200.", "HISS in our DFT code: both charges' relaxations, the points of both curves, and the searches for lower electronic states (144 atoms): 530 s on one H100.", "HISS relaxation of the perfect supercell, and band edges in the primitive cell, in our DFT code (144 atoms): 49 s on one H200.", "r²SCAN in our DFT code: both charges' relaxations, the points of both curves, and the searches for lower electronic states (144 atoms): 1,761 s on 32 vCPUs (AMD EPYC 9755).", "r²SCAN relaxation of the perfect supercell, and band edges in the primitive cell, in our DFT code (144 atoms): 20 s on 32 vCPUs (AMD EPYC)."]}